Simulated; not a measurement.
{"series": "Permittivity and gap: perovskite SrTiO₃ with 7 M for Ti in 8 formula units, with its cations in a quasi-random order, stress-free", "what_changes": "M", "about": "These values are gathered from the members' own records, and the series may have further members that aren't given here. A pair of members is compared in the methods that have both. The methods disagree on it if two put it in opposite orders, each by more than any stated margin, and it's otherwise too close to tell if one is within that margin. Signs are counted likewise. A percentage is null where the mean size is within the margin. Agreement between methods doesn't show that they're right.", "quantities": [{"quantity": "1000 over the mean static permittivity", "methods_and_checks": ["DFT in VASP at 0 K, in small ordered cells, from structures that the learned potential PET-MAD proposed. Each functional has its own relaxations. A ferroelectric cell's permittivity is that of one frozen domain. So a dopant or strain that makes it more polar can lower it here, and yet raise it at room temperature, by bringing the Curie point nearer. No such permittivity has a check against measurements. Of the checks against measurements that bear on such cells, r²SCAN+rVV10 passed 2 and missed 1, as the members' records say. It missed the check of changes with doping and alloying. A doped cell is one arrangement in one shape of cell, either of which can decide the sign of a change. Undoped SrTiO₃ is slightly ferroelectric here in r²SCAN+rVV10 and PBEsol, but not in the LDA, so a change that undoes this can raise its permittivity. The real crystal isn't polar even when cold, because of its ions' quantum motion, which is left out here."], "members": [{"member": "Hf", "r²SCAN+rVV10": 23.7, "PBEsol": 20.0, "LDA": 23.9}, {"member": "Sn", "r²SCAN+rVV10": 48.7, "PBEsol": 44.8, "LDA": 49.5}, {"member": "Zr", "r²SCAN+rVV10": 15.8, "PBEsol": 12.3, "LDA": 18.1}], "agreement": {"margin": 0.5, "all methods": {"on_each_member's_sign": {"agree": 3, "disagree": 0}, "on_each_pair's_order": {"agree": 3, "disagree": 0}}, "PBEsol against r²SCAN+rVV10": {"on_each_member's_sign": {"agree": 3, "disagree": 0}, "on_each_pair's_order": {"agree": 3, "disagree": 0}, "mean_difference": -3.7, "mean_absolute_difference_as_percent_of_the_mean_size": 12.6, "mean_absolute_difference_in_changes_between_members_as_percent_of_their_mean_size": 1.2}, "LDA against r²SCAN+rVV10": {"on_each_member's_sign": {"agree": 3, "disagree": 0}, "on_each_pair's_order": {"agree": 3, "disagree": 0}, "mean_difference": 1.1, "mean_absolute_difference_as_percent_of_the_mean_size": 3.7, "mean_absolute_difference_in_changes_between_members_as_percent_of_their_mean_size": 6.4}}}, {"quantity": "the permittivity between fields of ±1 MV/cm along the most polarisable axis", "methods_and_checks": ["DFT in VASP at 0 K, in small ordered cells, from structures that the learned potential PET-MAD proposed. Each functional has its own relaxations. For such cells it has no check against measurements. A doped cell is one arrangement in one shape of cell, either of which can decide the sign of a change."], "members": [{"member": "Hf", "r²SCAN+rVV10": 42.8, "PBEsol": 49.7, "LDA": 42.3}, {"member": "Sn", "r²SCAN+rVV10": 20.6, "PBEsol": 22.9, "LDA": 20.8}, {"member": "Zr", "r²SCAN+rVV10": 60.1, "PBEsol": 68.7, "LDA": 53.5}], "agreement": {"margin": 1.6, "all methods": {"on_each_member's_sign": {"agree": 3, "disagree": 0}, "on_each_pair's_order": {"agree": 3, "disagree": 0}}, "PBEsol against r²SCAN+rVV10": {"on_each_member's_sign": {"agree": 3, "disagree": 0}, "on_each_pair's_order": {"agree": 3, "disagree": 0}, "mean_difference": 5.93, "mean_absolute_difference_as_percent_of_the_mean_size": 14.4, "mean_absolute_difference_in_changes_between_members_as_percent_of_their_mean_size": 15.9}, "LDA against r²SCAN+rVV10": {"on_each_member's_sign": {"agree": 3, "disagree": 0}, "on_each_pair's_order": {"agree": 3, "disagree": 0}, "mean_difference": -2.3, "mean_absolute_difference_as_percent_of_the_mean_size": 5.9, "mean_absolute_difference_in_changes_between_members_as_percent_of_their_mean_size": 17.2}}}, {"quantity": "the gap, in eV", "methods_and_checks": ["DFT in VASP at 0 K, in small ordered cells, from structures that the learned potential PET-MAD proposed. Each functional has its own relaxations, but for the hybrids and any G₀W₀, which are on the r²SCAN+rVV10 structures. Of the checks against measurements that bear on such cells, HSE06 passed 1 and missed none, as the members' records say. A doped cell is one arrangement in one shape of cell, either of which can decide the sign of a change."], "members": [{"member": "Hf", "r²SCAN+rVV10": 3.58, "PBEsol": 3.17, "LDA": 3.19, "HSE06": 4.77, "dielectric-dependent hybrid": 5.2}, {"member": "Sn", "r²SCAN+rVV10": 3.13, "PBEsol": 2.4, "LDA": 2.68, "HSE06": 4.12, "dielectric-dependent hybrid": 4.58}, {"member": "Zr", "r²SCAN+rVV10": 3.48, "PBEsol": 3.05, "LDA": 3.1, "HSE06": 4.64, "dielectric-dependent hybrid": 4.98}], "agreement": {"margin": 0.02, "all methods": {"on_each_member's_sign": {"agree": 3, "disagree": 0}, "on_each_pair's_order": {"agree": 3, "disagree": 0}}, "PBEsol against r²SCAN+rVV10": {"on_each_member's_sign": {"agree": 3, "disagree": 0}, "on_each_pair's_order": {"agree": 3, "disagree": 0}, "mean_difference": -0.523, "mean_absolute_difference_as_percent_of_the_mean_size": 15.4, "mean_absolute_difference_in_changes_between_members_as_percent_of_their_mean_size": 71.1}, "LDA against r²SCAN+rVV10": {"on_each_member's_sign": {"agree": 3, "disagree": 0}, "on_each_pair's_order": {"agree": 3, "disagree": 0}, "mean_difference": -0.407, "mean_absolute_difference_as_percent_of_the_mean_size": 12.0, "mean_absolute_difference_in_changes_between_members_as_percent_of_their_mean_size": 15.6}, "HSE06 against r²SCAN+rVV10": {"on_each_member's_sign": {"agree": 3, "disagree": 0}, "on_each_pair's_order": {"agree": 3, "disagree": 0}, "mean_difference": 1.11, "mean_absolute_difference_as_percent_of_the_mean_size": 32.8, "mean_absolute_difference_in_changes_between_members_as_percent_of_their_mean_size": 44.4}, "dielectric-dependent hybrid against r²SCAN+rVV10": {"on_each_member's_sign": {"agree": 3, "disagree": 0}, "on_each_pair's_order": {"agree": 3, "disagree": 0}, "mean_difference": 1.52, "mean_absolute_difference_as_percent_of_the_mean_size": 44.8, "mean_absolute_difference_in_changes_between_members_as_percent_of_their_mean_size": 37.8}}}]}